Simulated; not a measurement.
{"formula": "Na5Sn2", "space_group": "R-3m", "property": "plasma frequency and Fermi velocity", "method": {"name": "r²SCAN", "program": "The DFT code and BoltzTraP2 26.3.1", "known_error": "In our tests on 28 metals, its plasma frequencies missed the measured ones by 13% in the median and were mostly too high, most of all in the magnets Fe and FeSn, at 1.7 and 2.6 times the measured."}, "notes": ["BoltzTraP2 interpolated the bands from 132 irreducible k-points. The sums over the Fermi surface are at 300 K, without spin–orbit coupling. The plasma frequency is Drude's, unscreened. All electrons are taken to have one mean free path λ, which isn't calculated. Correlations that make electrons heavier are left out."], "structure": {"cell": {"a": 5.412, "c": 22.233}, "sites": [["Na", "3a", 0, 0, 0], ["Na", "6c", 0, 0, 0.1452], ["Na", "6c", 0, 0, 0.2874], ["Sn", "6c", 0, 0, 0.433]], "relaxed_in": "r²SCAN", "starting_structure": "a calculated one from the Materials Project"}, "values": {"plasma_frequency_eV": 2.87, "rms_fermi_velocity_1e5_m_per_s": 5.77, "resistivity_times_mean_free_path_1e-16_ohm_m2": 35.5, "lowest_plasma_frequency_eV": 2.38, "highest_plasma_frequency_eV": 3.09, "resistivity_times_mean_free_path_along_best_axis_1e-16_ohm_m2": 31.1, "resistivity_times_mean_free_path_along_worst_axis_1e-16_ohm_m2": 49.0}, "ground_state": {"method": "r²SCAN", "program": "dft", "energy_above_hull_meV_per_atom": 0, "magnetic_order": "none"}, "notes_on_the_results": {"notes": ["The plasma frequency is 3.09 eV in the ab plane and 2.38 along c, with a root mean square of 2.87. On their own k-mesh, these sums have 0.25 states per eV and atom at the Fermi level.", "The resistivity times λ is 31.1 × 10⁻¹⁶ Ω m² in the ab plane and 49.0 along c, with a harmonic mean of 35.5."]}, "run_times": {"this_property": ["r²SCAN single point with band energies, 2 runs (7 atoms, 256 k-points): 13 s (bands at 58 k-points) and 19 s (bands at 132 k-points) on 4 vCPUs (AMD EPYC).", "r²SCAN single point with band energies (7 atoms, 256 k-points, bands at 320 k-points): 9 s on 16 vCPUs (AMD EPYC).", "BoltzTraP2, band interpolation and Boltzmann transport, 2 runs (7 atoms, 2 bands): 3 s (58 irreducible k-points) and 3 s (132 irreducible k-points) on 4 vCPUs (Intel Xeon).", "Together these used 4.9 vCPU-minutes."]}}